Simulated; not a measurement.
{"series": "Selective deposition: Hf(NMe₂)₄ [tetrakis(dimethylamido)hafnium], after butanal, on two surfaces. The first is each member in turn, and the second is amorphous HfO₂ with 6.7 OH per nm²", "what_changes": "the first surface", "about": "These values are gathered from the members' own records, and the series may have further members that aren't given here. A pair of members is compared in the methods that have both. The methods disagree on it if two put it in opposite orders, each by more than any stated margin, and it's otherwise too close to tell if one is within that margin. Signs are counted likewise. A percentage is null where the mean size is within the margin. Agreement between methods doesn't show that they're right.", "quantities": [{"quantity": "the inhibitor's binding energy on the first clean surface less that on the second, in eV, which is negative where the first binds it more strongly", "methods_and_checks": ["Plane-wave PAW DFT, on periodic slabs. Learned potentials quenched any glass and proposed the poses and paths, and r²SCAN+rVV10 refined the lowest, so it gives the structures, bond lengths and charges. The other functionals' energies are single points on those structures, with hybrids only where the slab has a gap. A lower pose or path may exist, and only a few sorts of first reaction were searched. This method's transition states missed our check against measurements: r²SCAN+rVV10 put 18 of 19, mostly of small molecules on silicon and metals, lower against the gas than experiments do, and was off by 0.38 eV on average (76% of their mean size, or 3.7 decades in a rate at 250 °C), and rev-vdW-DF2 by 0.30 eV (59%). A second check judged r²SCAN+rVV10's mean errors by pass marks that we fixed beforehand. Its measurements are mostly of small molecules, and its desorptions mostly of weakly bound ones, near 200 K. The 55 free-energy barriers to desorption from metals were 22% off, mostly too high, which passes, but is no better than guessing one value for all (rev-vdW-DF2 was 30% off, mostly too low, and misses). Without Au and Ag r²SCAN+rVV10's error is 32%, which would miss. The 31 on bare oxides and graphite were 18% off, which passes (rev-vdW-DF2 was 29% off, and misses). The 20 prefactors of desorption were 1.5 decades off, mostly too high, which only just passes, but is no better than guessing one value for all. The 16 free-energy barriers to a first reaction on metals were 26% off, mostly too low, which misses (rev-vdW-DF2 was 26% off, mostly too low, and misses). The 14 free-energy barriers to a layer's decomposition on metals were 51% off, mostly too high, which misses, and is no better than guessing one value for all (rev-vdW-DF2 was 50% off, and misses). The worst was four times too high, in a perfect layer that left its fragments no free site, and 3 more layers gave no value. The 10 chances that a precursor reacts at a collision were 4.2 decades off, too high in 8, which misses, and is no better than guessing one value for all (rev-vdW-DF2 was 4.0 decades off, too high in 8, and misses). About half of those references are our estimates from the dose that saturates a face, whereas the calculation is for its best site. The 12 chances that H₂ or CH₄ reacts at a collision with a metal were 1.6 decades off, too high in 12, which passes (rev-vdW-DF2 was 1.0 decades off, too high in 10, and passes). The 43 full layers' densities were 27% off, which misses. On metals the outcome was right for 42 of 43 molecules that react on heating, and 18 of 27 that leave whole, which misses. Another 5 of its slowest cases hadn't ended. No rate was checked for a precursor of Mo, Ru or Hf, on a native oxide, or for any precursor on a layer. These are calculated steps on ideal slabs, and no forecast of whether or where a film grows, even where the methods agree. A rule that we built on such steps called 22 of 50 published cases of selective deposition rightly (44%), where always saying “no selectivity” gets 25."], "members": [{"member": "TiN(111), with a full layer of O in the places of the next N, and H on one O in three", "note": "Our oxidised TiN ends in a closed, ordered layer, in which each O is bonded to three Ti, with no terminal OH or open Ti. In r²SCAN+rVV10 at 250 °C, eight inhibitors reacted 3 to 26 decades more slowly on it than on our amorphous TiO₂, so a real, disordered oxide on TiN may be far more reactive.", "r²SCAN+rVV10": 0.43, "rev-vdW-DF2": 0.32, "optB88-vdW": 0.39}, {"member": "bare C54-TiSi₂(001)", "note": "Its binding on TiSi₂(001) has these doubts. The bound molecule has a bond far longer than in the gas (C–O, by 21%), so it's only loosely called whole.", "r²SCAN+rVV10": -1.23, "rev-vdW-DF2": -1.26, "optB88-vdW": -1.08}, {"member": "bare Co(0001)", "r²SCAN+rVV10": -0.12, "rev-vdW-DF2": -0.02, "optB88-vdW": 0.18}, {"member": "bare Mo(110)", "r²SCAN+rVV10": -1.38, "rev-vdW-DF2": -1.29, "optB88-vdW": -1.02}, {"member": "bare Pt(111)", "note": "Its binding on Pt(111) has these doubts. The program warned of the electronic state or energy of the bound molecule (unconfirmed nonmagnetic state).", "r²SCAN+rVV10": 0.28, "rev-vdW-DF2": 0.38, "optB88-vdW": 0.55}, {"member": "bare Ru(0001)", "r²SCAN+rVV10": -0.44, "rev-vdW-DF2": -0.34, "optB88-vdW": -0.05}, {"member": "bare W(110)", "r²SCAN+rVV10": -1.53, "rev-vdW-DF2": -1.34, "optB88-vdW": -1.02}, {"member": "bare cubic TaN(100), distorted", "note": "Its binding on TaN(100) has these doubts. The bound molecule has a bond far longer than in the gas (C–O, by 21%), so it's only loosely called whole. The single point of the bound molecule, whose energy is the one used, lies 0.05 eV below the run that made its structure, so the two are probably in different electronic states. Our TaN(100) has only three planes, which may be too few. ", "r²SCAN+rVV10": -1.65, "rev-vdW-DF2": -1.27, "optB88-vdW": -1.36}]}]}